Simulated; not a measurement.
{"formula": "NaCu3Te2", "space_group": "R-3m", "property": "large polarons", "method": {"name": "r²SCAN, by Fröhlich's model and Feynman's solution of it, from the band masses, the Born charges and the vibrations at Γ", "program": "dft", "known_error": "In our tests on six simple semiconductors and halides, the electrons' coupling lay within 20% of the value that follows from measurements in five (listed by Devreese, arXiv:cond-mat/0004497) and was half of it in CuCl (whose measured phonon we took from memory), and holes, edges of d or f bands and compounds of Pb, Bi or Po weren't tested."}, "notes": ["Spin–orbit coupling is left out. Where an edge is made of the levels of Te, other than s levels, it can change that carrier's mass severalfold, and the other values change with the mass.", "Masses are in electron masses, at the polar phonons' energy from each band edge, and α is the Fröhlich coupling. The model leaves out short-range forces, which can trap a carrier whatever its α.", "The remaining notes are on the crystal's structure and ground state.", "r²SCAN puts Cu's and Ag's filled d levels too high, so such a compound's gap is typically 0.6 to 1.1 eV too narrow, and can close.", "With spin–orbit coupling a gap in r²SCAN is usually too narrow, so it needn't be nearer the real one than the gap without."], "caution": "Some of these results are doubtful; see the notes after them.", "values": {"electron_frohlich_coupling": 0.561, "electron_polaron_binding_meV": 8.0, "electron_polaron_mass_m_e": 0.12, "hole_frohlich_coupling": 1.75, "hole_polaron_binding_meV": 26, "hole_polaron_mass_m_e": 1.9, "mean_longitudinal_polar_phonon_meV": 14}, "structure": {"cell": {"a": 4.246, "c": 23.777}, "sites": [["Na", "3a", 0, 0, 0], ["Cu", "3b", 0, 0, 0.5], ["Cu", "6c", 0, 0, 0.1338], ["Te", "6c", 0, 0, 0.2458]], "relaxed_in": "r²SCAN", "starting_structure": "a calculated one from the Materials Project"}, "ground_state": {"method": "r²SCAN", "program": "dft", "energy_above_hull_meV_per_atom": 59, "magnetic_order": "none"}, "notes_on_the_results": {"notes": ["ε∞ is 10.07 and ε₀ is 21.7, and 1/ε∞ − 1/ε₀, as a mean over directions, is 0.0536. The longitudinal polar modes that screen most lie between 9 and 24 meV.", "Electrons, at Γ: the conductivity mass is 0.11, and α uses ⟨√m⟩² = 0.11. Summed over the polar modes, α is 0.56, and with a mean phonon of 14 meV the length √(ħ/2mω) is 49.6 Å. The polaron is bound by 8.0 meV, and its mass is 0.12.", "Holes, at Γ: the conductivity mass is 1.3, and α uses ⟨√m⟩² = 1.0, over 2 bands. Summed over the polar modes, α is 1.75, and with a mean phonon of 14 meV the length √(ħ/2mω) is 16.1 Å. The polaron is bound by 25.6 meV, and its mass is 1.9. With the band's anisotropy, the coupling is taken to add to the polaron's mass as α = 1.98 would in a round band. The bands' mixing, which is left out, would make the polaron heavier. By direction and band, the masses run from about 0.095 to 6.5 or more, so one mass stands for them only roughly.", "With so narrow a calculated gap, ε∞ and a light band's mass can be far off, and the polarons' values with them.", "The remaining notes are on the crystal's structure and ground state.", "The crystal's relaxation began in space group R3m with 6 atoms in the primitive cell, and ended within 0.03 Å of the higher symmetry of space group R-3m.", "Another structure of this formula, one from Alexandria in space group C2/m, lies 24 meV per atom below the crystal."]}, "run_times": {"this_property": ["r²SCAN DFPT Γ-point phonons, permittivity and Born charges with their ground state (6 atoms, 392 k-points, further k-points of its own for the field's response): 5.4 min on 4 vCPUs (AMD EPYC 9R14).", "r²SCAN single point with band energies (6 atoms, 242 k-points, bands at 56 k-points): 13 s on 4 vCPUs (AMD EPYC).", "Together these used 22 vCPU-minutes."]}}